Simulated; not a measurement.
{"series": "Ions by the loss of CO from FeI(CO)ₙ, in the gas", "what_changes": "the number of CO ligands, n", "about": "These values are gathered from the members' own records, and the series may have further members that aren't given here. A pair of members is compared in the methods that have both. The methods disagree on it if two put it in opposite orders, each by more than any stated margin, and it's otherwise too close to tell if one is within that margin. Signs are counted likewise. A percentage is null where the mean size is within the margin. Agreement between methods doesn't show that they're right.", "quantities": [{"quantity": "the threshold at 0 K of dissociative ionisation, in eV", "methods_and_checks": ["A threshold is the least energy that an electron has to bring for the parts at rest, with no barrier or resonance calculated, and a negative one means that the step gives out energy. Single points in PySCF, in a triple-zeta basis with diffuse functions (quadruple zeta for CCSD(T)), on ωB97X-D3(BJ) structures, with a shared spin–orbit shift and, unless the value is vertical, zero-point energy. A member may never have been made. Each ion has the lowest form that any start reached. Other isomers weren't searched for, and may lie lower. The check that follows covers only the members that are marked as within it. On 16 measured thresholds of dissociative ionisation (of halomethanes, three hydrides and three carbonyls), ωB97M-V is off by a mean of 0.25 eV (2.1%), which passes the limit of 3% that was set beforehand, as do its trends."], "members": [{"member": "e⁻ + FeI(CO) → FeI⁺ + CO + 2 e⁻", "ωB97M-V": 9.22, "PBE0-D3(BJ)": 9.43, "r²SCAN-D4": 9.8, "B2GP-PLYP-D3(BJ)": 9.63, "CCSD(T)": 9.38}, {"member": "e⁻ + FeI(CO)2 → FeI(CO)⁺ + CO + 2 e⁻", "ωB97M-V": 8.77, "PBE0-D3(BJ)": 9.0, "r²SCAN-D4": 9.51, "B2GP-PLYP-D3(BJ)": 8.93, "CCSD(T)": 8.8}, {"member": "e⁻ + FeI(CO)3 → FeI(CO)2⁺ + CO + 2 e⁻", "note": "The methods disagree on the spin of FeI(CO)3: the quartet is lower in ωB97M-V, by up to 0.02 eV. The relaxed FeI(CO)3 is taken as the doublet in every method. ωB97M-V is 0.48 eV from CCSD(T) for this value, so the main value is unsure. Its own record has more doubts.", "ωB97M-V": 8.33, "PBE0-D3(BJ)": 8.73, "r²SCAN-D4": 9.54, "B2GP-PLYP-D3(BJ)": 9.37, "CCSD(T)": 8.81}, {"member": "e⁻ + FeI(CO)4 → FeI(CO)3⁺ + CO + 2 e⁻", "note": "The methods disagree on the spin of FeI(CO)3⁺: the triplet is lower in r²SCAN-D4, by up to 0.08 eV. The relaxed FeI(CO)3⁺ is taken as the quintet in every method. ωB97M-V lies 0.50 eV outside the other functionals' range for this value, so the main value is unsure. In smaller compounds of transition metals where it did so, CCSD(T) usually lay towards the others.", "ωB97M-V": 8.48, "PBE0-D3(BJ)": 8.99, "r²SCAN-D4": 9.96, "B2GP-PLYP-D3(BJ)": 9.91}], "agreement": {"margin": 0.05, "all methods": {"on_each_member's_sign": {"agree": 4, "disagree": 0}, "on_each_pair's_order": {"agree": 3, "disagree": 3}}, "PBE0-D3(BJ) against ωB97M-V": {"on_each_member's_sign": {"agree": 4, "disagree": 0}, "on_each_pair's_order": {"agree": 5, "disagree": 0, "too_close_to_tell": 1}, "mean_difference": 0.337, "mean_absolute_difference_as_percent_of_the_mean_size": 3.9, "mean_absolute_difference_in_changes_between_members_as_percent_of_their_mean_size": 36.1}, "r²SCAN-D4 against ωB97M-V": {"on_each_member's_sign": {"agree": 4, "disagree": 0}, "on_each_pair's_order": {"agree": 3, "disagree": 2, "too_close_to_tell": 1}, "mean_difference": 1.0, "mean_absolute_difference_as_percent_of_the_mean_size": 11.5, "mean_absolute_difference_in_changes_between_members_as_percent_of_their_mean_size": 107.1}, "B2GP-PLYP-D3(BJ) against ωB97M-V": {"on_each_member's_sign": {"agree": 4, "disagree": 0}, "on_each_pair's_order": {"agree": 3, "disagree": 3}, "mean_difference": 0.76, "mean_absolute_difference_as_percent_of_the_mean_size": 8.7, "mean_absolute_difference_in_changes_between_members_as_percent_of_their_mean_size": 150.0}, "CCSD(T) against ωB97M-V": {"on_each_member's_sign": {"agree": 3, "disagree": 0}, "on_each_pair's_order": {"agree": 2, "disagree": 0, "too_close_to_tell": 1}, "mean_difference": 0.223, "mean_absolute_difference_as_percent_of_the_mean_size": 2.5, "mean_absolute_difference_in_changes_between_members_as_percent_of_their_mean_size": 50.6}}}, {"quantity": "the threshold at 0 K of dissociative attachment, with the electron on what remains, in eV", "methods_and_checks": ["A threshold is the least energy that an electron has to bring for the parts at rest, with no barrier or resonance calculated, and a negative one means that the step gives out energy. Single points in PySCF, in a triple-zeta basis with diffuse functions (quadruple zeta for CCSD(T)), on ωB97X-D3(BJ) structures, with a shared spin–orbit shift and, unless the value is vertical, zero-point energy. A member may never have been made. Each ion has the lowest form that any start reached. Other isomers weren't searched for, and may lie lower. Thresholds of attachment aren't checked against measurements."], "members": [{"member": "e⁻ + FeI(CO) → FeI⁻ + CO", "ωB97M-V": -0.21, "PBE0-D3(BJ)": 0.15, "r²SCAN-D4": 0.4, "B2GP-PLYP-D3(BJ)": 0.36, "CCSD(T)": -0.08}, {"member": "e⁻ + FeI(CO)2 → FeI(CO)⁻ + CO", "note": "In ωB97M-V, FeI(CO)⁻ is a mixture of spins (⟨S²⟩ is 2.41, against 2.00 for a pure triplet), and no energy is corrected for that.", "ωB97M-V": -0.72, "PBE0-D3(BJ)": -0.56, "r²SCAN-D4": -0.44, "B2GP-PLYP-D3(BJ)": -0.48, "CCSD(T)": -0.98}, {"member": "e⁻ + FeI(CO)3 → FeI(CO)2⁻ + CO", "note": "The methods disagree on the spin of FeI(CO)3: the quartet is lower in ωB97M-V, by up to 0.02 eV. The relaxed FeI(CO)3 is taken as the doublet in every method. The double hybrid lies 0.74 eV outside the other functionals' range for this value. Either side may be wrong, as where one determinant describes a species badly. Its own record has more doubts.", "ωB97M-V": -1.34, "PBE0-D3(BJ)": -1.26, "r²SCAN-D4": -1.21, "B2GP-PLYP-D3(BJ)": -0.47, "CCSD(T)": -1.22}, {"member": "e⁻ + FeI(CO)4 → FeI(CO)3⁻ + CO", "note": "The methods disagree on the spin of FeI(CO)3⁻: the singlet is lower in B2GP-PLYP-D3(BJ), by up to 0.92 eV. The relaxed FeI(CO)3⁻ is taken as the triplet in every method. The double hybrid lies 0.88 eV outside the other functionals' range for this value. Either side may be wrong, as where one determinant describes a species badly. Its own record has more doubts.", "ωB97M-V": -1.64, "PBE0-D3(BJ)": -1.6, "r²SCAN-D4": -1.59, "B2GP-PLYP-D3(BJ)": -0.7}], "agreement": {"margin": 0.05, "all methods": {"on_each_member's_sign": {"agree": 3, "disagree": 1}, "on_each_pair's_order": {"agree": 5, "disagree": 0, "too_close_to_tell": 1}}, "PBE0-D3(BJ) against ωB97M-V": {"on_each_member's_sign": {"agree": 3, "disagree": 1}, "on_each_pair's_order": {"agree": 6, "disagree": 0}, "mean_difference": 0.16, "mean_absolute_difference_as_percent_of_the_mean_size": 16.4, "mean_absolute_difference_in_changes_between_members_as_percent_of_their_mean_size": 21.2}, "r²SCAN-D4 against ωB97M-V": {"on_each_member's_sign": {"agree": 3, "disagree": 1}, "on_each_pair's_order": {"agree": 6, "disagree": 0}, "mean_difference": 0.267, "mean_absolute_difference_as_percent_of_the_mean_size": 27.4, "mean_absolute_difference_in_changes_between_members_as_percent_of_their_mean_size": 37.3}, "B2GP-PLYP-D3(BJ) against ωB97M-V": {"on_each_member's_sign": {"agree": 3, "disagree": 1}, "on_each_pair's_order": {"agree": 5, "disagree": 0, "too_close_to_tell": 1}, "mean_difference": 0.655, "mean_absolute_difference_as_percent_of_the_mean_size": 67.0, "mean_absolute_difference_in_changes_between_members_as_percent_of_their_mean_size": 48.9}, "CCSD(T) against ωB97M-V": {"on_each_member's_sign": {"agree": 3, "disagree": 0}, "on_each_pair's_order": {"agree": 3, "disagree": 0}, "mean_difference": -0.00333, "mean_absolute_difference_as_percent_of_the_mean_size": 22.5, "mean_absolute_difference_in_changes_between_members_as_percent_of_their_mean_size": 34.5}}}]}